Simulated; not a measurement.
{"material": "GaSb/Hg₀.₀₆₂₅Cd₀.₉₃₇₅Se on GaSb(110)", "family": "junctions between semiconductors of different families", "design": {"substrate": "GaSb", "face": "110", "first": "GaSb", "second": "Hg0.0625Cd0.9375Se"}, "junction": "GaSb/Hg₀.₀₆₂₅Cd₀.₉₃₇₅Se on GaSb(110)", "substrate": "GaSb", "face": "110", "method": "VASP. Each layer is strained to the substrate's lattice and relaxed in r²SCAN+rVV10. Its band edges are HSE06's, plus the shift that spin–orbit coupling gives the valence edge in r²SCAN. A superlattice of the two, relaxed in r²SCAN, lines them up. An alloy's conduction edge is the centre of its lowest unfolded valley. Its valence edge comes from the centre of its cell's three top levels, split again by the standard three-band formula, with its parents' calculated splitting under this strain and the cell's own strength of spin–orbit coupling.", "check_against_measurements": {"summary": "Against 14 measured junctions between families, the barrier for holes missed by 0.38 eV on average and by up to 0.75. Ten have germanium or its tin alloy as one side, six of them from one laboratory, and all ten steps came out too large in size. Only two join a III–V to a II–VI, and both came out about 0.2 eV too small. The other two, with silicon and copper chloride, came out 0.6 eV too small, and silicon-rich layers were left out of these rules after that was seen. Ten were measured on (001), where the offset depends on the interface's make-up, and all were calculated on (110). Barriers for electrons missed by 0.34 on average, their changes were no better than predicting none, and the gaps weren't scored.", "properties": {"barrier for holes": {"bar": "missed, with values 0.38 eV off on average against a bar of 0.34, though its error in a change is 0.17 where predicting no change has 0.49", "least_change_taken_as_resolved": "0.65 eV"}}, "failed": {"barrier for electrons": "an error in a change of 0.34 eV, against a bar of 0.17 and 0.33 for predicting no change"}}, "limits": "The atoms are at rest and the interfaces abrupt. Each layer is taken as coherent and uniform, whether or not it could be grown so. This method's gaps are mostly too small, by up to about 0.3 eV in cubic III–V compounds, 0.5 in cubic II–VI ones and 0.9 in ZnO, so it can close a narrow gap that is really open. Real interfaces between families mix and dope each other, which is left out. Against the centre of the top levels in cells of 256 atoms, in r²SCAN without spin–orbit coupling, an alloy's valence edge was mostly within 0.04 eV, but up to 0.12 too low in alloys of very unlike anions, whose highest, partly localised level lay up to 0.18 above it. The small cell also mixes the valleys, so the conduction edge can lie 0.3 eV above the cell's lowest level, and is then uncertain by about 0.1.", "definition": "A barrier is the step in energy that a carrier meets in passing from the first layer into the second, as the mean of the superlattice's two interfaces. For electrons it is the second layer's conduction edge less the first's, and for holes the first layer's valence edge less the second's.", "barriers_eV": {"HSE06": {"electrons": -0.713, "holes": 1.27}, "HSE06 with spin–orbit coupling": {"electrons": -0.713, "holes": 1.381}}, "alignment_as_calculated": "of type III (a broken gap), with electrons in the second layer and holes in the first, whose edges overlap by 0.12 eV (within the method's error of touching)", "first_layer": {"material": "GaSb", "cell": "four atoms", "unstrained_a_by_Vegards_law_A": 6.109, "mean_strain_in_plane_percent": 0.0, "strain_along_growth_axis_percent": 0.0, "mean_tensile_stress_in_plane_GPa": -0.1, "mean_bond_lengths_A": {"Ga–Sb": 2.645}, "band_gap_eV": {"HSE06": 0.815, "HSE06 with spin–orbit coupling": 0.593}, "HSE06_valleys_above_conduction_edge_eV": {"Γ": [-0.0], "L": [0.19, 0.19, 0.19, 0.19], "Δ": [0.55, 0.55, 0.55], "X": [0.6, 0.6, 0.6]}, "r2SCAN_splitting_of_top_two_valence_bands_eV": 0.0, "structure_before_relaxing": {"cell_A": [[4.32, 0.0, 0.0], [0.0, 6.109, 0.0], [0.0, 0.0, 4.32]], "symbols": ["Ga", "Sb", "Ga", "Sb"], "positions_A": [[0.0, 0.0, 1.08], [0.0, 1.527, 3.24], [2.16, 3.054, 3.24], [2.16, 4.582, 1.08]]}, "structure_after_relaxing": {"cell_A": [[4.32, 0.0, 0.0], [0.0, 6.109, 0.0], [0.0, 0.0, 4.32]], "symbols": ["Ga", "Sb", "Ga", "Sb"], "positions_A": [[0.0, 0.0, 1.08], [0.0, 1.527, 3.24], [2.16, 3.054, 3.24], [2.16, 4.582, 1.08]]}}, "second_layer": {"material": "Hg0.0625Cd0.9375Se", "cell": "one special quasirandom structure of 32 atoms", "unstrained_a_by_Vegards_law_A": 6.118, "mean_strain_in_plane_percent": -0.15, "strain_along_growth_axis_percent": 0.15, "mean_tensile_stress_in_plane_GPa": -0.1, "mean_bond_lengths_A": {"Cd–Se": 2.647, "Hg–Se": 2.668}, "band_gap_eV": {"HSE06": 1.372, "HSE06 with spin–orbit coupling": 1.262}, "HSE06_valleys_above_conduction_edge_eV": {"Γ": [0.0], "L": [1.86, 1.86, 1.85, 1.85], "X": [2.57, 2.57, 2.57], "Δ": [2.67, 2.67, 2.67]}, "splitting_of_top_two_valence_bands_from_its_parents_under_this_strain_eV": 0.009, "small_cells_own_highest_level_above_the_valence_edge_eV": -0.001, "structure_before_relaxing": {"cell_A": [[8.639, 0.0, 0.0], [0.0, 12.218, 0.0], [0.0, 0.0, 8.66]], "symbols": ["Hg", "Se", "Cd", "Se", "Cd", "Se", "Cd", "Se", "Cd", "Se", "Cd", "Se", "Cd", "Se", "Cd", "Se", "Cd", "Se", "Cd", "Se", "Cd", "Se", "Cd", "Se", "Cd", "Se", "Cd", "Se", "Cd", "Se", "Cd", "Se"], "positions_A": [[0.0, 0.0, 1.082], [0.0, 1.527, 3.247], [2.16, 3.054, 3.247], [2.16, 4.582, 1.082], [0.0, 0.0, 5.412], [0.0, 1.527, 7.577], [2.16, 3.054, 7.577], [2.16, 4.582, 5.412], [0.0, 6.109, 1.082], [0.0, 7.636, 3.247], [2.16, 9.164, 3.247], [2.16, 10.691, 1.082], [0.0, 6.109, 5.412], [0.0, 7.636, 7.577], [2.16, 9.164, 7.577], [2.16, 10.691, 5.412], [4.32, 0.0, 1.082], [4.32, 1.527, 3.247], [6.48, 3.054, 3.247], [6.48, 4.582, 1.082], [4.32, 0.0, 5.412], [4.32, 1.527, 7.577], [6.48, 3.054, 7.577], [6.48, 4.582, 5.412], [4.32, 6.109, 1.082], [4.32, 7.636, 3.247], [6.48, 9.164, 3.247], [6.48, 10.691, 1.082], [4.32, 6.109, 5.412], [4.32, 7.636, 7.577], [6.48, 9.164, 7.577], [6.48, 10.691, 5.412]]}, "structure_after_relaxing": {"cell_A": [[8.639, 0.0, 0.0], [0.0, 12.218, 0.0], [0.0, 0.0, 8.666]], "symbols": ["Hg", "Se", "Cd", "Se", "Cd", "Se", "Cd", "Se", "Cd", "Se", "Cd", "Se", "Cd", "Se", "Cd", "Se", "Cd", "Se", "Cd", "Se", "Cd", "Se", "Cd", "Se", "Cd", "Se", "Cd", "Se", "Cd", "Se", "Cd", "Se"], "positions_A": [[0.0, 0.001, 1.083], [0.0, 1.539, 3.265], [2.164, 3.06, 3.25], [2.16, 4.581, 1.083], [-0.0, -0.004, 5.416], [0.0, 1.539, 7.567], [2.164, 3.06, 7.582], [2.16, 4.583, 5.416], [-0.0, 6.111, 1.083], [-0.0, 7.634, 3.25], [2.16, 9.161, 3.254], [2.176, 10.676, 1.083], [-0.0, 6.111, 5.416], [-0.0, 7.634, 7.582], [2.16, 9.161, 7.578], [2.161, 10.689, 5.416], [4.32, 0.007, 1.083], [4.32, 1.526, 3.25], [6.475, 3.06, 3.25], [6.479, 4.581, 1.083], [4.32, 0.002, 5.416], [4.32, 1.526, 7.582], [6.475, 3.06, 7.582], [6.479, 4.583, 5.416], [4.32, 6.11, 1.083], [4.32, 7.632, 3.25], [6.479, 9.161, 3.254], [6.464, 10.676, 1.083], [4.32, 6.111, 5.416], [4.32, 7.632, 7.582], [6.479, 9.161, 7.578], [6.479, 10.689, 5.416]]}}, "superlattice_before_relaxing": {"cell_A": [[8.639, 0.0, 0.0], [0.0, 12.218, 0.0], [0.0, 0.0, 34.61]], "symbols": ["Ga", "Sb", "Ga", "Sb", "Ga", "Sb", "Ga", "Sb", "Ga", "Sb", "Ga", "Sb", "Ga", "Sb", "Ga", "Sb", "Ga", "Sb", "Ga", "Sb", "Ga", "Sb", "Ga", "Sb", "Ga", "Sb", "Ga", "Sb", "Ga", "Sb", "Ga", "Sb", "Ga", "Sb", "Ga", "Sb", "Ga", "Sb", "Ga", "Sb", "Ga", "Sb", "Ga", "Sb", "Ga", "Sb", "Ga", "Sb", "Ga", "Sb", "Ga", "Sb", "Ga", "Sb", "Ga", "Sb", "Ga", "Sb", "Ga", "Sb", "Ga", "Sb", "Ga", "Sb", "Hg", "Se", "Cd", "Se", "Cd", "Se", "Cd", "Se", "Cd", "Se", "Cd", "Se", "Cd", "Se", "Cd", "Se", "Cd", "Se", "Cd", "Se", "Cd", "Se", "Cd", "Se", "Cd", "Se", "Cd", "Se", "Cd", "Se", "Cd", "Se", "Hg", "Se", "Cd", "Se", "Cd", "Se", "Cd", "Se", "Cd", "Se", "Cd", "Se", "Cd", "Se", "Cd", "Se", "Cd", "Se", "Cd", "Se", "Cd", "Se", "Cd", "Se", "Cd", "Se", "Cd", "Se", "Cd", "Se", "Cd", "Se"], "positions_A": [[0.0, -0.0, 1.08], [0.0, 1.527, 3.24], [2.16, 3.054, 3.24], [2.16, 4.582, 1.08], [0.0, -0.0, 5.4], [0.0, 1.527, 7.56], [2.16, 3.054, 7.56], [2.16, 4.582, 5.4], [0.0, -0.0, 9.719], [0.0, 1.527, 11.879], [2.16, 3.054, 11.879], [2.16, 4.582, 9.719], [0.0, -0.0, 14.039], [0.0, 1.527, 16.199], [2.16, 3.054, 16.199], [2.16, 4.582, 14.039], [0.0, 6.109, 1.08], [0.0, 7.636, 3.24], [2.16, 9.164, 3.24], [2.16, 10.691, 1.08], [0.0, 6.109, 5.4], [0.0, 7.636, 7.56], [2.16, 9.164, 7.56], [2.16, 10.691, 5.4], [0.0, 6.109, 9.719], [0.0, 7.636, 11.879], [2.16, 9.164, 11.879], [2.16, 10.691, 9.719], [0.0, 6.109, 14.039], [0.0, 7.636, 16.199], [2.16, 9.164, 16.199], [2.16, 10.691, 14.039], [4.32, -0.0, 1.08], [4.32, 1.527, 3.24], [6.48, 3.054, 3.24], [6.48, 4.582, 1.08], [4.32, -0.0, 5.4], [4.32, 1.527, 7.56], [6.48, 3.054, 7.56], [6.48, 4.582, 5.4], [4.32, -0.0, 9.719], [4.32, 1.527, 11.879], [6.48, 3.054, 11.879], [6.48, 4.582, 9.719], [4.32, -0.0, 14.039], [4.32, 1.527, 16.199], [6.48, 3.054, 16.199], [6.48, 4.582, 14.039], [4.32, 6.109, 1.08], [4.32, 7.636, 3.24], [6.48, 9.164, 3.24], [6.48, 10.691, 1.08], [4.32, 6.109, 5.4], [4.32, 7.636, 7.56], [6.48, 9.164, 7.56], [6.48, 10.691, 5.4], [4.32, 6.109, 9.719], [4.32, 7.636, 11.879], [6.48, 9.164, 11.879], [6.48, 10.691, 9.719], [4.32, 6.109, 14.039], [4.32, 7.636, 16.199], [6.48, 9.164, 16.199], [6.48, 10.691, 14.039], [-0.0, 0.001, 18.362], [-0.0, 1.539, 20.544], [2.164, 3.06, 20.529], [2.16, 4.581, 18.362], [-0.0, 12.214, 22.695], [-0.0, 1.539, 24.846], [2.164, 3.06, 24.861], [2.16, 4.583, 22.695], [-0.0, 6.111, 18.362], [-0.0, 7.634, 20.529], [2.16, 9.161, 20.533], [2.176, 10.676, 18.362], [-0.0, 6.111, 22.695], [-0.0, 7.634, 24.861], [2.16, 9.161, 24.857], [2.161, 10.689, 22.695], [4.32, 0.007, 18.362], [4.32, 1.526, 20.529], [6.475, 3.06, 20.529], [6.479, 4.581, 18.362], [4.32, 0.002, 22.695], [4.32, 1.526, 24.86], [6.475, 3.06, 24.861], [6.479, 4.583, 22.695], [4.32, 6.11, 18.362], [4.32, 7.632, 20.529], [6.479, 9.161, 20.533], [6.464, 10.676, 18.362], [4.32, 6.111, 22.695], [4.32, 7.632, 24.861], [6.479, 9.161, 24.857], [6.479, 10.689, 22.695], [-0.0, 0.001, 27.028], [-0.0, 1.539, 29.21], [2.164, 3.06, 29.194], [2.16, 4.581, 27.028], [-0.0, 12.214, 31.36], [-0.0, 1.539, 33.511], [2.164, 3.06, 33.527], [2.16, 4.583, 31.36], [-0.0, 6.111, 27.028], [-0.0, 7.634, 29.194], [2.16, 9.161, 29.198], [2.176, 10.676, 27.028], [-0.0, 6.111, 31.36], [-0.0, 7.634, 33.527], [2.16, 9.161, 33.523], [2.161, 10.689, 31.36], [4.32, 0.007, 27.028], [4.32, 1.526, 29.195], [6.475, 3.06, 29.194], [6.479, 4.581, 27.028], [4.32, 0.002, 31.36], [4.32, 1.526, 33.526], [6.475, 3.06, 33.527], [6.479, 4.583, 31.36], [4.32, 6.11, 27.028], [4.32, 7.632, 29.195], [6.479, 9.161, 29.198], [6.464, 10.676, 27.028], [4.32, 6.111, 31.36], [4.32, 7.632, 33.526], [6.479, 9.161, 33.523], [6.479, 10.689, 31.36]]}, "superlattice_after_relaxing": {"cell_A": [[8.639, 0.0, 0.0], [0.0, 12.218, 0.0], [0.0, 0.0, 34.61]], "symbols": ["Ga", "Sb", "Ga", "Sb", "Ga", "Sb", "Ga", "Sb", "Ga", "Sb", "Ga", "Sb", "Ga", "Sb", "Ga", "Sb", "Ga", "Sb", "Ga", "Sb", "Ga", "Sb", "Ga", "Sb", "Ga", "Sb", "Ga", "Sb", "Ga", "Sb", "Ga", "Sb", "Ga", "Sb", "Ga", "Sb", "Ga", "Sb", "Ga", "Sb", "Ga", "Sb", "Ga", "Sb", "Ga", "Sb", "Ga", "Sb", "Ga", "Sb", "Ga", "Sb", "Ga", "Sb", "Ga", "Sb", "Ga", "Sb", "Ga", "Sb", "Ga", "Sb", "Ga", "Sb", "Hg", "Se", "Cd", "Se", "Cd", "Se", "Cd", "Se", "Cd", "Se", "Cd", "Se", "Cd", "Se", "Cd", "Se", "Cd", "Se", "Cd", "Se", "Cd", "Se", "Cd", "Se", "Cd", "Se", "Cd", "Se", "Cd", "Se", "Cd", "Se", "Hg", "Se", "Cd", "Se", "Cd", "Se", "Cd", "Se", "Cd", "Se", "Cd", "Se", "Cd", "Se", "Cd", "Se", "Cd", "Se", "Cd", "Se", "Cd", "Se", "Cd", "Se", "Cd", "Se", "Cd", "Se", "Cd", "Se", "Cd", "Se"], "positions_A": [[0.0, 0.129, 1.097], [0.0, 1.741, 3.206], [2.16, 3.269, 3.271], [2.16, 4.738, 1.093], [0.0, 0.203, 5.365], [0.0, 1.731, 7.531], [2.16, 3.257, 7.584], [2.16, 4.786, 5.428], [0.0, 0.202, 9.685], [0.0, 1.734, 11.838], [2.162, 3.258, 11.909], [2.16, 4.786, 9.743], [-0.0, 0.191, 13.973], [-0.0, 1.756, 16.087], [2.196, 3.208, 16.187], [2.165, 4.803, 14.067], [0.0, 6.238, 1.097], [0.0, 7.849, 3.207], [2.16, 9.378, 3.271], [2.16, 10.847, 1.094], [0.0, 6.312, 5.368], [0.0, 7.84, 7.537], [2.16, 9.366, 7.586], [2.16, 10.895, 5.428], [-0.0, 6.314, 9.696], [0.0, 7.84, 11.856], [2.159, 9.369, 11.914], [2.159, 10.894, 9.744], [-0.0, 6.328, 14.018], [-0.0, 7.796, 16.193], [2.161, 9.295, 16.204], [2.166, 10.898, 14.082], [4.32, 0.129, 1.097], [4.32, 1.74, 3.207], [6.48, 3.269, 3.271], [6.48, 4.738, 1.093], [4.32, 0.203, 5.368], [4.32, 1.73, 7.537], [6.479, 3.257, 7.584], [6.479, 4.786, 5.428], [4.32, 0.202, 9.695], [4.32, 1.73, 11.853], [6.478, 3.258, 11.909], [6.48, 4.786, 9.742], [4.32, 0.218, 14.013], [4.32, 1.665, 16.206], [6.443, 3.208, 16.187], [6.474, 4.803, 14.067], [4.32, 6.238, 1.097], [4.32, 7.849, 3.207], [6.48, 9.378, 3.272], [6.48, 10.847, 1.094], [4.32, 6.312, 5.368], [4.32, 7.839, 7.536], [6.479, 9.366, 7.586], [6.48, 10.895, 5.428], [4.32, 6.313, 9.694], [4.32, 7.846, 11.849], [6.481, 9.369, 11.914], [6.48, 10.894, 9.744], [4.32, 6.338, 14.01], [4.32, 7.792, 16.195], [6.478, 9.295, 16.204], [6.473, 10.898, 14.082], [-0.0, 0.032, 18.149], [-0.0, 1.299, 20.559], [2.151, 2.817, 20.503], [2.16, 4.418, 18.34], [-0.0, 11.996, 22.717], [-0.0, 1.322, 24.865], [2.162, 2.85, 24.834], [2.162, 4.366, 22.663], [-0.0, 6.017, 18.306], [-0.0, 7.413, 20.566], [2.154, 8.944, 20.489], [2.143, 10.534, 18.337], [-0.0, 5.89, 22.731], [-0.0, 7.42, 24.886], [2.159, 8.953, 24.83], [2.161, 10.469, 22.664], [4.32, -0.124, 18.324], [4.32, 1.307, 20.564], [6.488, 2.817, 20.503], [6.48, 4.418, 18.34], [4.32, -0.216, 22.729], [4.32, 1.314, 24.885], [6.477, 2.85, 24.834], [6.477, 4.366, 22.663], [4.32, 6.018, 18.316], [4.32, 7.425, 20.566], [6.485, 8.944, 20.489], [6.496, 10.534, 18.337], [4.32, 5.898, 22.727], [4.32, 7.42, 24.887], [6.48, 8.953, 24.83], [6.478, 10.469, 22.664], [-0.0, -0.2, 27.06], [0.0, 1.324, 29.249], [2.165, 2.845, 29.162], [2.16, 4.369, 27.007], [0.0, 11.99, 31.401], [0.0, 1.365, 33.56], [2.16, 2.96, 33.589], [2.16, 4.364, 31.332], [-0.0, 5.902, 27.058], [-0.0, 7.417, 29.231], [2.159, 8.946, 29.165], [2.175, 10.465, 27.007], [0.0, 5.885, 31.398], [0.0, 7.475, 33.559], [2.16, 9.07, 33.589], [2.161, 10.471, 31.33], [4.32, -0.2, 27.057], [4.32, 1.31, 29.231], [6.475, 2.845, 29.162], [6.479, 4.369, 27.007], [4.32, -0.224, 31.397], [4.32, 1.365, 33.559], [6.48, 2.96, 33.589], [6.479, 4.364, 31.332], [4.32, 5.902, 27.059], [4.32, 7.415, 29.233], [6.48, 8.946, 29.165], [6.464, 10.465, 27.007], [4.32, 5.885, 31.401], [4.32, 7.476, 33.561], [6.48, 9.07, 33.589], [6.479, 10.471, 31.33]]}, "run_times": ["r²SCAN+rVV10 relaxation of a strained layer in VASP, 2 runs (4 to 32 atoms): 118 to 1,670 s each on 16 vCPUs (AMD EPYC).", "r²SCAN and HSE06 levels of a strained layer in VASP, 2 runs (4 to 32 atoms): 167 to 1,742 s each on 16 vCPUs (Intel Xeon).", "r²SCAN levels of a strained layer, without and with spin–orbit coupling, in VASP, 2 runs (4 to 32 atoms): 142 to 1,912 s each on 16 vCPUs (AMD EPYC).", "r²SCAN relaxation of the superlattice in VASP (128 atoms): 4,416 s on 60 vCPUs (AMD EPYC)."]}